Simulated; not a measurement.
{"material": "ErAu₂ on Si(110)", "family": "metallic compounds on silicon and germanium", "design": {"semiconductor": "Si", "face": "(110)", "contact": "ErAu2"}, "name": "ErAu₂ on Si(110)", "semiconductor": "Si", "semiconductor_face": "(110)", "contact": "ErAu2", "contact_structure": "relaxed from COD 1510393", "contact_space_group": "I4/mmm", "spin": "none, so any magnetic order is left out", "terminating_element": null, "segregated_element": null, "method": "Periodic cells of alternating semiconductor and contact, each with two interfaces and its own orientation of the contact, which takes the strain. The learned potential PET-MAD chose each cell's endings and arrangement. Our DFT code then relaxed all but the semiconductor's middle in r²SCAN (PAW, 480 eV). A barrier joins r²SCAN's Fermi level to the bulk's HSE06 band edges through the electrostatic potential in that middle, with spin–orbit coupling in the valence edge. It and the interface energy are means of the cell's two interfaces. The interface energy is against the bulk semiconductor and the strained contact, whose strain energy is the learned potential's, at the chemical potentials given, which are in the middle of any range that is left free, and against the pure element for any added atoms. That with no reservoir has each cell at the potentials that favour it least, of those that the two crystals allow. A relaxation has settled once its forces are under 0.12 eV/Å and the next step promises under 0.03 eV, or once they are under 0.35 eV/Å and two steps have gained under 0.03 eV.", "check_against_measurements": {"summary": "This method failed its comparison with measurements on such contacts. Against published barriers of 12 compound contacts on Si and Ge, half of them sputtered nitrides and most with one reading, it was 0.30 eV off (root mean square). The difference between two contacts was 0.36 eV off, which is worse than the 0.26 eV of predicting none, and had the right sign in only 7 of 18 pairs that differ by 0.2 eV or more. Three of the nitrides, including the worst miss, had an amorphous layer at the interface, which the calculation lacks, but it fails without them too. SiGe and interface energies are unchecked. So these values are this method's, and aren't known to be a real contact's.", "properties": {}}, "known_limit": "Where our DFT code holds a lanthanide's 4f shell in the core, it uses pslibrary's PAW files with an added f projector. That projector was set by agreement with VASP, so a repeat in VASP isn't wholly independent.", "notes": ["the 4f electrons of Er are held in the core, as for a trivalent atom", "every interface is clean and at 0 K; the search lets the outer 3 to 4 Å of each crystal mix, which for a reactive metal can take up most or all of the contact, as that may be only 11 Å thick", "the search is short and can miss the lowest arrangement, and the barriers have no image lowering or band bending", "the k-mesh is shifted to leave out the zone's centre, so states at a band's very edge aren't sampled; a negative barrier means that the Fermi level lies in the band, and its size is rough", "VASP supplied the band edges' small steps from the k-mesh to the true extrema, and the spin–orbit shift", "the learned potential was given Y in place of Er"], "caution": "Some of these results are doubtful; see the notes after them.", "electron_barrier_eV": 0.51, "hole_barrier_eV": 0.61, "hse06_band_gap_eV": 1.12, "interface_energy_J_per_m2": 0.84, "interface_energy_with_no_reservoir_J_per_m2": 1.21, "values_are": "means over the cells", "cells_without_a_result": 0, "barrier_standard_error_eV": 0.17, "barrier_standard_error_is": "from these cells' scatter", "chemical_potentials_against_the_elements_eV": {"Si": 0.0, "Er": -1.45, "Au": -0.73}, "cells": [{"contact_face": "(001)", "contact_strains_percent": [4.4, -1.6], "area_angstrom2": 83.7, "formula": "Au30Er18Si104", "electron_barrier_eV": 0.87, "hole_barrier_eV": 0.25, "interface_energy_J_per_m2": 0.74, "k_mesh": [6, 2, 1], "largest_force_eV_per_angstrom": 0.063, "relaxation_settled": true, "thickest_mixed_layer_angstrom": 0.0, "contact_atoms": 48, "contact_atoms_over_3.6_angstrom_from_the_semiconductors": 30, "structure_from_the_learned_potential": {"lattice_angstrom": [[0.0, 5.44, 0.0], [-15.386, 0.0, 0.0], [-3.109, -2.732, 37.626]], "species": ["Au", "Au", "Au", "Au", "Au", "Au", "Er", "Er", "Er", "Er", "Er", "Er", "Au", "Au", "Au", "Si", "Si", "Si", "Si", "Si", "Si", "Si", "Si", "Si", "Si", "Si", "Si", "Si", "Si", "Si", "Si", "Si", "Si", "Si", "Si", "Si", "Si", "Si", "Si", "Si", "Si", "Si", "Si", "Si", "Si", "Si", "Si", "Si", "Si", "Si", "Si", "Si", "Si", "Si", "Si", "Si", "Si", "Si", "Si", "Si", "Si", "Si", "Si", "Si", "Si", "Si", "Si", "Si", "Si", "Si", "Si", "Si", "Si", "Si", "Si", "Si", "Si", "Si", "Si", "Si", "Si", "Si", "Si", "Si", "Si", "Si", "Si", "Si", "Si", "Si", "Si", "Si", "Si", "Si", "Si", "Si", "Si", "Si", "Si", "Si", "Si", "Si", "Si", "Si", "Si", "Si", "Si", "Si", "Si", "Si", "Si", "Si", "Si", "Si", "Si", "Si", "Si", "Si", "Si", "Au", "Au", "Au", "Er", "Er", "Er", "Er", "Er", "Er", "Au", "Au", "Au", "Au", "Au", "Au", "Au", "Au", "Au", "Au", "Au", "Au", "Er", "Er", "Er", "Er", "Er", "Er", "Au", "Au", "Au", "Au", "Au", "Au"], "cartesian_positions_angstrom": [[-0.291, 0.688, -15.856], [-5.419, 0.696, -15.857], [-10.546, 0.688, -15.838], [-13.1, 3.375, -15.715], [-8.002, 3.449, -15.714], [-2.857, 3.411, -15.687], [-5.458, 3.435, -14.274], [-0.261, 3.385, -14.272], [-10.552, 3.409, -14.269], [-2.856, 0.688, -14.254], [-13.117, 0.647, -14.258], [-7.982, 0.732, -14.255], [-0.312, 0.723, -12.904], [-5.398, 0.666, -12.9], [-10.553, 0.689, -12.864], [-7.663, 4.098, -11.804], [-13.47, 2.724, -11.802], [-1.868, 2.696, -11.675], [-3.868, 4.128, -11.672], [-9.613, 2.661, -11.529], [-11.512, 4.158, -11.532], [-5.759, 2.656, -11.454], [-15.368, 4.169, -11.45], [-13.449, 1.462, -9.725], [-7.69, 5.359, -9.727], [-1.93, 1.405, -9.671], [-3.82, 5.413, -9.667], [-9.585, 1.335, -9.599], [-11.555, 0.042, -9.6], [-5.772, 1.296, -9.571], [-15.364, 0.082, -9.564], [-13.457, 2.743, -7.731], [-7.684, 4.074, -7.734], [-1.916, 2.732, -7.713], [-3.839, 4.08, -7.712], [-9.606, 2.72, -7.689], [-5.766, 2.707, -7.679], [-11.534, 4.096, -7.69], [-15.377, 4.108, -7.676], [-13.458, 1.375, -5.793], [-9.609, 1.362, -5.768], [-5.766, 1.357, -5.76], [-1.922, 1.369, -5.782], [-11.537, 0.006, -5.765], [-7.689, -0.008, -5.79], [-3.843, -0.003, -5.778], [0.004, 0.012, -5.755], [-11.539, 4.08, -3.846], [-7.693, 4.08, -3.846], [-3.846, 4.08, -3.846], [0.0, 4.08, -3.846], [-9.616, 2.72, -3.846], [-5.77, 2.72, -3.846], [-1.923, 2.72, -3.846], [-13.462, 2.72, -3.846], [-9.616, 1.36, -1.923], [-5.77, 1.36, -1.923], [-1.923, 1.36, -1.923], [-13.462, 1.36, -1.923], [-7.693, 0.0, -1.923], [-3.846, 0.0, -1.923], [0.0, 0.0, -1.923], [-11.539, 0.0, -1.923], [-7.693, 4.08, 0.0], [-3.846, 4.08, 0.0], [0.0, 4.08, 0.0], [-11.539, 4.08, 0.0], [-5.77, 2.72, 0.0], [-1.923, 2.72, 0.0], [-13.462, 2.72, 0.0], [-9.616, 2.72, 0.0], [-5.77, 1.36, 1.923], [-1.923, 1.36, 1.923], [-13.462, 1.36, 1.923], [-9.616, 1.36, 1.923], [-3.846, 0.0, 1.923], [0.0, 0.0, 1.923], [-11.539, 0.0, 1.923], [-7.693, 0.0, 1.923], [-3.846, 4.08, 3.846], [0.0, 4.08, 3.846], [-11.539, 4.08, 3.846], [-7.693, 4.08, 3.846], [-1.923, 2.72, 3.846], [-13.462, 2.72, 3.846], [-9.616, 2.72, 3.846], [-5.77, 2.72, 3.846], [-1.929, 1.358, 5.77], [-13.467, 1.371, 5.793], [-9.618, 1.362, 5.778], [-5.773, 1.35, 5.758], [-0.002, 0.002, 5.764], [-11.545, 0.006, 5.759], [-7.698, -0.008, 5.784], [-3.85, -0.011, 5.791], [-11.548, 4.095, 7.678], [-15.39, 4.085, 7.684], [-5.776, 2.693, 7.68], [-1.935, 2.712, 7.694], [-9.623, 2.722, 7.707], [-7.698, 4.069, 7.719], [-3.856, 4.063, 7.73], [-13.469, 2.733, 7.734], [-11.571, 0.061, 9.571], [-5.772, 1.273, 9.565], [-15.371, 0.034, 9.589], [-1.953, 1.328, 9.607], [-9.612, 1.373, 9.649], [-7.721, 5.384, 9.688], [-3.848, 5.349, 9.721], [-13.478, 1.452, 9.73], [-5.779, 2.632, 11.447], [-11.553, 4.15, 11.462], [-0.018, 4.143, 11.509], [-1.912, 2.642, 11.552], [-9.667, 2.664, 11.639], [-7.666, 4.096, 11.707], [-3.878, 4.074, 11.783], [-13.463, 2.71, 11.819], [-0.848, 0.681, 12.875], [-11.072, 0.7, 12.899], [-5.98, 0.641, 12.918], [-3.406, 0.711, 14.255], [-8.53, 0.695, 14.251], [-13.658, 0.634, 14.26], [-0.827, 3.389, 14.273], [-11.135, 3.374, 14.271], [-5.942, 3.422, 14.278], [-8.54, 3.415, 15.689], [-3.386, 3.429, 15.711], [-13.67, 3.36, 15.721], [-0.838, 0.674, 15.842], [-11.093, 0.672, 15.851], [-5.967, 0.68, 15.863], [-8.528, 0.681, 17.292], [-5.966, 3.401, 17.304], [-13.658, 0.669, 17.298], [-11.097, 3.395, 17.301], [-3.403, 0.68, 17.296], [-0.836, 3.392, 17.305], [-11.094, 0.675, 18.82], [-8.531, 3.399, 18.795], [-0.839, 0.669, 18.818], [-13.658, 3.389, 18.81], [-5.966, 0.677, 18.831], [-3.403, 3.394, 18.802], [-8.532, 0.684, 20.322], [-5.967, 3.399, 20.333], [-13.66, 0.674, 20.322], [-11.092, 3.401, 20.328], [-3.4, 0.675, 20.324], [-0.837, 3.39, 20.329]]}, "structure_relaxed_in_r2scan": {"lattice_angstrom": [[0.0, 5.44, 0.0], [-15.386, 0.0, 0.0], [-3.123, -2.738, 37.448]], "species": ["Au", "Au", "Au", "Au", "Au", "Au", "Er", "Er", "Er", "Er", "Er", "Er", "Au", "Au", "Au", "Si", "Si", "Si", "Si", "Si", "Si", "Si", "Si", "Si", "Si", "Si", "Si", "Si", "Si", "Si", "Si", "Si", "Si", "Si", "Si", "Si", "Si", "Si", "Si", "Si", "Si", "Si", "Si", "Si", "Si", "Si", "Si", "Si", "Si", "Si", "Si", "Si", "Si", "Si", "Si", "Si", "Si", "Si", "Si", "Si", "Si", "Si", "Si", "Si", "Si", "Si", "Si", "Si", "Si", "Si", "Si", "Si", "Si", "Si", "Si", "Si", "Si", "Si", "Si", "Si", "Si", "Si", "Si", "Si", "Si", "Si", "Si", "Si", "Si", "Si", "Si", "Si", "Si", "Si", "Si", "Si", "Si", "Si", "Si", "Si", "Si", "Si", "Si", "Si", "Si", "Si", "Si", "Si", "Si", "Si", "Si", "Si", "Si", "Si", "Si", "Si", "Si", "Si", "Si", "Au", "Au", "Au", "Er", "Er", "Er", "Er", "Er", "Er", "Au", "Au", "Au", "Au", "Au", "Au", "Au", "Au", "Au", "Au", "Au", "Au", "Er", "Er", "Er", "Er", "Er", "Er", "Au", "Au", "Au", "Au", "Au", "Au"], "cartesian_positions_angstrom": [[-0.277, 0.698, -15.8], [-5.417, 0.687, -15.798], [-10.539, 0.684, -15.778], [-13.094, 3.392, -15.617], [-7.99, 3.425, -15.622], [-2.85, 3.411, -15.592], [-5.45, 3.43, -14.245], [-0.25, 3.386, -14.241], [-10.54, 3.407, -14.269], [-2.848, 0.688, -14.262], [-13.105, 0.682, -14.27], [-7.975, 0.695, -14.272], [-0.312, 0.681, -12.946], [-5.38, 0.695, -12.939], [-10.543, 0.684, -12.895], [-7.66, 4.117, -11.805], [-13.495, 2.695, -11.796], [-1.892, 2.671, -11.692], [-3.87, 4.146, -11.679], [-9.616, 2.672, -11.546], [-11.534, 4.141, -11.558], [-5.755, 2.673, -11.456], [-15.395, 4.143, -11.452], [-13.458, 1.441, -9.721], [-7.692, 5.367, -9.724], [-1.934, 1.403, -9.671], [-3.828, 5.413, -9.663], [-9.594, 1.341, -9.608], [-11.557, 0.024, -9.612], [-5.775, 1.307, -9.571], [-15.376, 0.066, -9.566], [-13.46, 2.734, -7.735], [-7.69, 4.074, -7.737], [-1.923, 2.728, -7.716], [-3.842, 4.08, -7.713], [-9.61, 2.716, -7.693], [-5.769, 2.708, -7.682], [-11.539, 4.09, -7.694], [-15.382, 4.099, -7.68], [-13.46, 1.37, -5.792], [-9.613, 1.36, -5.768], [-5.769, 1.356, -5.761], [-1.923, 1.366, -5.783], [-11.539, 0.004, -5.768], [-7.691, -0.007, -5.791], [-3.845, -0.002, -5.78], [0.002, 0.008, -5.758], [-11.539, 4.08, -3.846], [-7.693, 4.08, -3.846], [-3.846, 4.08, -3.846], [0.0, 4.08, -3.846], [-9.616, 2.72, -3.846], [-5.77, 2.72, -3.846], [-1.923, 2.72, -3.846], [-13.462, 2.72, -3.846], [-9.616, 1.36, -1.923], [-5.77, 1.36, -1.923], [-1.923, 1.36, -1.923], [-13.462, 1.36, -1.923], [-7.693, 0.0, -1.923], [-3.846, 0.0, -1.923], [0.0, 0.0, -1.923], [-11.539, 0.0, -1.923], [-7.693, 4.08, 0.0], [-3.846, 4.08, 0.0], [0.0, 4.08, 0.0], [-11.539, 4.08, 0.0], [-5.77, 2.72, 0.0], [-1.923, 2.72, 0.0], [-13.462, 2.72, 0.0], [-9.616, 2.72, 0.0], [-5.77, 1.36, 1.923], [-1.923, 1.36, 1.923], [-13.462, 1.36, 1.923], [-9.616, 1.36, 1.923], [-3.846, 0.0, 1.923], [0.0, 0.0, 1.923], [-11.539, 0.0, 1.923], [-7.693, 0.0, 1.923], [-3.846, 4.08, 3.846], [0.0, 4.08, 3.846], [-11.539, 4.08, 3.846], [-7.693, 4.08, 3.846], [-1.923, 2.72, 3.846], [-13.462, 2.72, 3.846], [-9.616, 2.72, 3.846], [-5.77, 2.72, 3.846], [-1.926, 1.357, 5.773], [-13.465, 1.368, 5.794], [-9.618, 1.361, 5.78], [-5.771, 1.352, 5.762], [-0.0, -0.0, 5.771], [-11.543, 0.003, 5.765], [-7.696, -0.007, 5.789], [-3.848, -0.011, 5.795], [-11.545, 4.09, 7.688], [-15.384, 4.085, 7.698], [-5.771, 2.697, 7.688], [-1.928, 2.71, 7.704], [-9.617, 2.717, 7.716], [-7.697, 4.07, 7.727], [-3.848, 4.066, 7.739], [-13.465, 2.724, 7.745], [-11.552, 0.049, 9.584], [-5.768, 1.292, 9.577], [-15.37, 0.025, 9.613], [-1.945, 1.346, 9.631], [-9.604, 1.381, 9.664], [-7.709, 5.39, 9.691], [-3.844, 5.363, 9.724], [-13.466, 1.436, 9.739], [-5.779, 2.659, 11.461], [-11.528, 4.137, 11.485], [-0.007, 4.131, 11.547], [-1.921, 2.657, 11.594], [-9.641, 2.653, 11.674], [-7.662, 4.126, 11.723], [-3.888, 4.11, 11.796], [-13.441, 2.688, 11.826], [-0.858, 0.677, 12.923], [-11.064, 0.679, 12.955], [-5.993, 0.69, 12.976], [-3.408, 0.675, 14.296], [-8.536, 0.672, 14.291], [-13.665, 0.668, 14.304], [-0.822, 3.389, 14.296], [-11.143, 3.379, 14.273], [-5.948, 3.419, 14.264], [-8.542, 3.399, 15.622], [-3.392, 3.404, 15.639], [-13.671, 3.378, 15.658], [-0.841, 0.669, 15.811], [-11.107, 0.681, 15.823], [-5.966, 0.665, 15.833], [-8.532, 0.678, 17.281], [-5.97, 3.397, 17.28], [-13.664, 0.673, 17.289], [-11.097, 3.397, 17.282], [-3.407, 0.672, 17.286], [-0.841, 3.387, 17.29], [-11.098, 0.671, 18.77], [-8.533, 3.397, 18.709], [-0.843, 0.672, 18.771], [-13.662, 3.393, 18.72], [-5.97, 0.677, 18.778], [-3.407, 3.39, 18.713], [-8.534, 0.679, 20.205], [-5.97, 3.397, 20.207], [-13.664, 0.666, 20.198], [-11.096, 3.391, 20.199], [-3.406, 0.675, 20.207], [-0.842, 3.392, 20.202]]}}, {"contact_face": "(112)", "contact_strains_percent": [4.4, -0.9], "area_angstrom2": 83.7, "formula": "Au30Er20Si108", "electron_barrier_eV": 0.08, "hole_barrier_eV": 1.04, "interface_energy_J_per_m2": 0.84, "k_mesh": [6, 2, 1], "largest_force_eV_per_angstrom": 0.064, "relaxation_settled": true, "thickest_mixed_layer_angstrom": 1.2, "contact_atoms": 50, "contact_atoms_over_3.6_angstrom_from_the_semiconductors": 24, "structure_from_the_learned_potential": {"lattice_angstrom": [[0.0, 5.44, 0.0], [-15.386, 0.0, 0.0], [7.218, -1.437, 38.177]], "species": ["Au", "Au", "Au", "Er", "Er", "Er", "Au", "Au", "Au", "Au", "Au", "Au", "Er", "Er", "Er", "Si", "Si", "Si", "Si", "Si", "Si", "Er", "Si", "Si", "Si", "Si", "Si", "Si", "Si", "Si", "Si", "Si", "Si", "Si", "Si", "Si", "Si", "Si", "Si", "Si", "Si", "Si", "Si", "Si", "Si", "Si", "Si", "Si", "Si", "Si", "Si", "Si", "Si", "Si", "Si", "Si", "Si", "Si", "Si", "Si", "Si", "Si", "Si", "Si", "Si", "Si", "Si", "Si", "Si", "Si", "Si", "Si", "Si", "Si", "Si", "Si", "Si", "Si", "Si", "Si", "Si", "Si", "Si", "Si", "Si", "Si", "Si", "Si", "Si", "Si", "Si", "Si", "Si", "Si", "Si", "Si", "Si", "Si", "Si", "Si", "Si", "Si", "Si", "Si", "Si", "Si", "Si", "Si", "Si", "Si", "Si", "Si", "Si", "Si", "Si", "Si", "Si", "Si", "Er", "Si", "Si", "Si", "Si", "Si", "Si", "Er", "Er", "Er", "Au", "Au", "Au", "Au", "Au", "Au", "Er", "Er", "Er", "Au", "Au", "Au", "Au", "Au", "Au", "Er", "Er", "Er", "Au", "Au", "Au", "Au", "Au", "Au", "Er", "Er", "Er", "Au", "Au", "Au"], "cartesian_positions_angstrom": [[-1.668, 4.166, -17.424], [-11.904, 4.004, -17.344], [-6.8, 4.228, -17.298], [-13.212, 1.279, -16.653], [-2.898, 1.456, -16.668], [-8.102, 1.507, -16.5], [-14.476, 3.947, -15.933], [-4.159, 4.206, -15.924], [-9.305, 4.306, -15.777], [-5.462, 1.657, -15.255], [-0.348, 1.414, -15.145], [-10.712, 1.288, -15.008], [-1.672, 4.067, -14.36], [-11.952, 3.925, -14.336], [-6.606, 4.312, -14.207], [-14.545, 5.173, -13.699], [-9.094, 2.825, -13.682], [-4.093, 0.088, -13.623], [-2.266, 1.427, -13.566], [-12.86, 1.265, -13.496], [-7.06, 1.573, -13.374], [-9.498, 0.204, -12.511], [-3.931, 4.075, -11.718], [-15.289, 4.037, -11.695], [-1.95, 2.73, -11.632], [-13.377, 2.611, -11.598], [-5.848, 2.622, -11.575], [-11.583, 4.093, -11.397], [-9.587, 2.877, -11.306], [-7.584, 4.091, -11.271], [0.011, 5.404, -9.732], [-3.848, 5.405, -9.722], [-1.916, 1.338, -9.71], [-13.47, 1.348, -9.62], [-5.717, 1.376, -9.596], [-11.558, 0.025, -9.531], [-9.611, 1.346, -9.519], [-7.644, 0.081, -9.473], [-1.916, 2.698, -7.752], [-0.016, 4.091, -7.749], [-3.809, 4.099, -7.739], [-13.486, 2.729, -7.71], [-5.729, 2.75, -7.691], [-9.614, 2.757, -7.646], [-11.554, 4.077, -7.648], [-7.67, 4.083, -7.631], [-13.479, 1.366, -5.781], [-9.615, 1.352, -5.757], [-5.745, 1.367, -5.778], [-1.916, 1.371, -5.792], [-11.553, 0.014, -5.751], [-7.678, 0.019, -5.739], [-3.826, -0.001, -5.787], [-0.009, -0.006, -5.792], [-11.539, 4.08, -3.846], [-7.693, 4.08, -3.846], [-3.846, 4.08, -3.846], [0.0, 4.08, -3.846], [-9.616, 2.72, -3.846], [-5.77, 2.72, -3.846], [-1.923, 2.72, -3.846], [-13.462, 2.72, -3.846], [-9.616, 1.36, -1.923], [-5.77, 1.36, -1.923], [-1.923, 1.36, -1.923], [-13.462, 1.36, -1.923], [-7.693, 0.0, -1.923], [-3.846, 0.0, -1.923], [0.0, 0.0, -1.923], [-11.539, 0.0, -1.923], [-7.693, 4.08, 0.0], [-3.846, 4.08, 0.0], [0.0, 4.08, 0.0], [-11.539, 4.08, 0.0], [-5.77, 2.72, 0.0], [-1.923, 2.72, 0.0], [-13.462, 2.72, 0.0], [-9.616, 2.72, 0.0], [-5.77, 1.36, 1.923], [-1.923, 1.36, 1.923], [-13.462, 1.36, 1.923], [-9.616, 1.36, 1.923], [-3.846, 0.0, 1.923], [0.0, 0.0, 1.923], [-11.539, 0.0, 1.923], [-7.693, 0.0, 1.923], [-3.846, 4.08, 3.846], [0.0, 4.08, 3.846], [-11.539, 4.08, 3.846], [-7.693, 4.08, 3.846], [-1.923, 2.72, 3.846], [-13.462, 2.72, 3.846], [-9.616, 2.72, 3.846], [-5.77, 2.72, 3.846], [-1.963, 1.34, 5.766], [-13.462, 1.329, 5.742], [-9.587, 1.356, 5.778], [-5.774, 1.391, 5.808], [-0.02, 0.012, 5.733], [-11.523, 0.015, 5.741], [-7.672, -0.008, 5.807], [-3.88, -0.012, 5.801], [-0.047, 4.004, 7.563], [-11.513, 4.057, 7.613], [-13.465, 2.747, 7.608], [-1.976, 2.711, 7.671], [-9.6, 2.734, 7.69], [-5.772, 2.742, 7.777], [-3.843, 4.121, 7.785], [-7.698, 4.118, 7.792], [-0.102, 5.436, 9.357], [-13.484, 1.209, 9.385], [-11.487, 5.432, 9.473], [-1.839, 1.465, 9.649], [-9.692, 1.47, 9.671], [-5.738, 1.351, 9.703], [-7.783, 0.041, 9.765], [-3.754, 5.448, 9.787], [-13.573, 3.879, 10.591], [-0.625, 2.509, 11.451], [-10.23, 2.827, 11.554], [-5.426, 2.664, 11.627], [-3.586, 3.986, 11.686], [-8.517, 4.332, 11.767], [-13.976, 1.261, 11.761], [-1.076, 5.209, 12.294], [-11.112, 0.155, 12.409], [-6.008, 5.457, 12.427], [-12.353, 2.792, 13.087], [-7.325, 2.668, 13.225], [-2.221, 2.428, 13.334], [-13.759, 5.215, 13.85], [-3.522, 5.308, 13.994], [-8.584, 0.126, 13.998], [-14.963, 2.571, 14.572], [-4.779, 2.62, 14.739], [-9.847, 2.795, 14.721], [-0.876, 5.291, 15.379], [-11.154, 0.073, 15.415], [-6.009, 5.352, 15.493], [-12.442, 2.668, 16.197], [-2.158, 2.67, 16.26], [-7.312, 2.691, 16.267], [-8.59, 5.423, 17.006], [-13.726, 5.372, 16.938], [-3.396, 5.389, 17.017], [-14.995, 2.654, 17.656], [-4.687, 2.665, 17.755], [-9.868, 2.705, 17.736], [-11.157, 5.412, 18.498], [-0.848, 5.426, 18.594], [-5.977, 5.376, 18.514], [-7.254, 2.653, 19.241], [-12.451, 2.684, 19.23], [-2.116, 2.702, 19.309], [-13.687, 5.408, 19.992], [-3.4, 5.41, 20.053], [-8.532, 5.391, 19.987]]}, "structure_relaxed_in_r2scan": {"lattice_angstrom": [[0.0, 5.44, 0.0], [-15.386, 0.0, 0.0], [7.243, -1.451, 37.978]], "species": ["Au", "Au", "Au", "Er", "Er", "Er", "Au", "Au", "Au", "Au", "Au", "Au", "Er", "Er", "Er", "Si", "Si", "Si", "Si", "Si", "Si", "Er", "Si", "Si", "Si", "Si", "Si", "Si", "Si", "Si", "Si", "Si", "Si", "Si", "Si", "Si", "Si", "Si", "Si", "Si", "Si", "Si", "Si", "Si", "Si", "Si", "Si", "Si", "Si", "Si", "Si", "Si", "Si", "Si", "Si", "Si", "Si", "Si", "Si", "Si", "Si", "Si", "Si", "Si", "Si", "Si", "Si", "Si", "Si", "Si", "Si", "Si", "Si", "Si", "Si", "Si", "Si", "Si", "Si", "Si", "Si", "Si", "Si", "Si", "Si", "Si", "Si", "Si", "Si", "Si", "Si", "Si", "Si", "Si", "Si", "Si", "Si", "Si", "Si", "Si", "Si", "Si", "Si", "Si", "Si", "Si", "Si", "Si", "Si", "Si", "Si", "Si", "Si", "Si", "Si", "Si", "Si", "Si", "Er", "Si", "Si", "Si", "Si", "Si", "Si", "Er", "Er", "Er", "Au", "Au", "Au", "Au", "Au", "Au", "Er", "Er", "Er", "Au", "Au", "Au", "Au", "Au", "Au", "Er", "Er", "Er", "Au", "Au", "Au", "Au", "Au", "Au", "Er", "Er", "Er", "Au", "Au", "Au"], "cartesian_positions_angstrom": [[-1.686, 4.178, -17.35], [-11.933, 3.991, -17.286], [-6.817, 4.247, -17.252], [-13.208, 1.288, -16.634], [-2.894, 1.464, -16.632], [-8.095, 1.501, -16.472], [-14.462, 3.923, -15.878], [-4.151, 4.215, -15.879], [-9.285, 4.319, -15.715], [-5.472, 1.669, -15.269], [-0.342, 1.41, -15.102], [-10.736, 1.271, -14.978], [-1.681, 4.07, -14.342], [-11.931, 3.94, -14.314], [-6.59, 4.283, -14.209], [-14.539, 5.169, -13.703], [-9.092, 2.785, -13.699], [-4.104, 0.075, -13.611], [-2.282, 1.433, -13.569], [-12.863, 1.264, -13.485], [-7.058, 1.543, -13.387], [-9.467, 0.202, -12.515], [-3.935, 4.073, -11.728], [-15.29, 4.042, -11.7], [-1.955, 2.719, -11.639], [-13.371, 2.63, -11.604], [-5.853, 2.617, -11.597], [-11.597, 4.136, -11.422], [-9.62, 2.879, -11.339], [-7.599, 4.077, -11.317], [0.01, 5.399, -9.731], [-3.851, 5.396, -9.731], [-1.915, 1.334, -9.71], [-13.473, 1.356, -9.62], [-5.721, 1.371, -9.615], [-11.565, 0.024, -9.531], [-9.618, 1.347, -9.54], [-7.649, 0.064, -9.507], [-1.918, 2.688, -7.752], [-0.019, 4.085, -7.751], [-3.812, 4.094, -7.747], [-13.49, 2.727, -7.706], [-5.73, 2.742, -7.704], [-9.613, 2.749, -7.656], [-11.555, 4.072, -7.652], [-7.672, 4.083, -7.651], [-13.481, 1.361, -5.779], [-9.614, 1.351, -5.762], [-5.746, 1.365, -5.781], [-1.919, 1.368, -5.787], [-11.55, 0.009, -5.754], [-7.677, 0.011, -5.749], [-3.828, -0.007, -5.793], [-0.012, -0.012, -5.795], [-11.539, 4.08, -3.846], [-7.693, 4.08, -3.846], [-3.846, 4.08, -3.846], [0.0, 4.08, -3.846], [-9.616, 2.72, -3.846], [-5.77, 2.72, -3.846], [-1.923, 2.72, -3.846], [-13.462, 2.72, -3.846], [-9.616, 1.36, -1.923], [-5.77, 1.36, -1.923], [-1.923, 1.36, -1.923], [-13.462, 1.36, -1.923], [-7.693, 0.0, -1.923], [-3.846, 0.0, -1.923], [0.0, 0.0, -1.923], [-11.539, 0.0, -1.923], [-7.693, 4.08, 0.0], [-3.846, 4.08, 0.0], [0.0, 4.08, 0.0], [-11.539, 4.08, 0.0], [-5.77, 2.72, 0.0], [-1.923, 2.72, 0.0], [-13.462, 2.72, 0.0], [-9.616, 2.72, 0.0], [-5.77, 1.36, 1.923], [-1.923, 1.36, 1.923], [-13.462, 1.36, 1.923], [-9.616, 1.36, 1.923], [-3.846, 0.0, 1.923], [0.0, 0.0, 1.923], [-11.539, 0.0, 1.923], [-7.693, 0.0, 1.923], [-3.846, 4.08, 3.846], [0.0, 4.08, 3.846], [-11.539, 4.08, 3.846], [-7.693, 4.08, 3.846], [-1.923, 2.72, 3.846], [-13.462, 2.72, 3.846], [-9.616, 2.72, 3.846], [-5.77, 2.72, 3.846], [-1.964, 1.347, 5.779], [-13.463, 1.334, 5.749], [-9.584, 1.357, 5.78], [-5.773, 1.39, 5.811], [-0.022, 0.006, 5.746], [-11.52, 0.013, 5.746], [-7.673, -0.012, 5.811], [-3.878, -0.018, 5.81], [-0.043, 4.019, 7.599], [-11.506, 4.057, 7.623], [-13.457, 2.739, 7.631], [-1.972, 2.711, 7.698], [-9.598, 2.722, 7.701], [-5.776, 2.741, 7.78], [-3.843, 4.126, 7.805], [-7.697, 4.124, 7.804], [-0.09, 5.445, 9.411], [-13.456, 1.205, 9.432], [-11.478, 5.387, 9.514], [-1.837, 1.466, 9.685], [-9.7, 1.452, 9.689], [-5.734, 1.365, 9.722], [-7.781, 0.035, 9.785], [-3.754, 5.449, 9.809], [-13.608, 3.881, 10.614], [-0.636, 2.54, 11.483], [-10.218, 2.824, 11.568], [-5.406, 2.652, 11.656], [-3.58, 4.006, 11.696], [-8.53, 4.346, 11.795], [-13.984, 1.297, 11.795], [-1.098, 5.24, 12.31], [-11.139, 0.143, 12.411], [-6.004, 5.452, 12.436], [-12.338, 2.81, 13.079], [-7.34, 2.668, 13.205], [-2.212, 2.416, 13.379], [-13.785, 5.206, 13.821], [-3.537, 5.301, 13.98], [-8.609, 0.15, 13.979], [-14.975, 2.582, 14.582], [-4.794, 2.615, 14.741], [-9.864, 2.788, 14.737], [-0.871, 5.275, 15.358], [-11.141, 0.088, 15.389], [-6.003, 5.341, 15.453], [-12.461, 2.658, 16.14], [-2.176, 2.681, 16.233], [-7.336, 2.7, 16.206], [-8.587, 5.42, 16.958], [-13.726, 5.368, 16.88], [-3.401, 5.39, 16.966], [-14.979, 2.646, 17.598], [-4.673, 2.659, 17.69], [-9.845, 2.691, 17.677], [-11.159, 5.412, 18.407], [-0.853, 5.426, 18.504], [-5.988, 5.381, 18.416], [-7.246, 2.651, 19.133], [-12.431, 2.68, 19.128], [-2.107, 2.702, 19.216], [-13.654, 5.39, 19.866], [-3.367, 5.412, 19.961], [-8.495, 5.374, 19.89]]}}, {"contact_face": "(001)", "contact_strains_percent": [4.4, -1.6], "area_angstrom2": 83.7, "formula": "Au36Er18Si104", "electron_barrier_eV": 0.64, "hole_barrier_eV": 0.48, "interface_energy_J_per_m2": 0.9, "k_mesh": [4, 4, 1], "largest_force_eV_per_angstrom": 0.095, "relaxation_settled": true, "thickest_mixed_layer_angstrom": 0.0, "contact_atoms": 54, "contact_atoms_over_3.6_angstrom_from_the_semiconductors": 34, "structure_from_the_learned_potential": {"lattice_angstrom": [[7.693, 0.0, 0.0], [0.0, 10.879, 0.0], [3.824, 3.502, 38.441]], "species": ["Au", "Au", "Au", "Au", "Au", "Au", "Er", "Er", "Er", "Er", "Er", "Er", "Au", "Au", "Au", "Au", "Au", "Au", "Si", "Si", "Si", "Si", "Si", "Si", "Si", "Si", "Si", "Si", "Si", "Si", "Si", "Si", "Si", "Si", "Si", "Si", "Si", "Si", "Si", "Si", "Si", "Si", "Si", "Si", "Si", "Si", "Si", "Si", "Si", "Si", "Si", "Si", "Si", "Si", "Si", "Si", "Si", "Si", "Si", "Si", "Si", "Si", "Si", "Si", "Si", "Si", "Si", "Si", "Si", "Si", "Si", "Si", "Si", "Si", "Si", "Si", "Si", "Si", "Si", "Si", "Si", "Si", "Si", "Si", "Si", "Si", "Si", "Si", "Si", "Si", "Si", "Si", "Si", "Si", "Si", "Si", "Si", "Si", "Si", "Si", "Si", "Si", "Si", "Si", "Si", "Si", "Si", "Si", "Si", "Si", "Si", "Si", "Si", "Si", "Si", "Si", "Si", "Si", "Si", "Si", "Si", "Si", "Au", "Au", "Au", "Au", "Au", "Au", "Er", "Er", "Er", "Er", "Er", "Er", "Au", "Au", "Au", "Au", "Au", "Au", "Au", "Au", "Au", "Au", "Au", "Au", "Er", "Er", "Er", "Er", "Er", "Er", "Au", "Au", "Au", "Au", "Au", "Au"], "cartesian_positions_angstrom": [[0.013, 10.326, -16.275], [3.859, 10.326, -16.275], [0.013, 3.326, -16.297], [3.859, 3.326, -16.297], [0.014, 6.828, -16.009], [3.86, 6.828, -16.009], [5.781, 1.378, -15.067], [1.935, 1.378, -15.067], [5.784, 4.949, -14.497], [1.938, 4.949, -14.497], [1.938, 8.686, -14.449], [5.785, 8.686, -14.449], [0.013, 10.758, -13.399], [3.859, 10.758, -13.399], [3.856, 2.73, -13.375], [0.009, 2.73, -13.375], [3.862, 6.612, -13.032], [0.015, 6.612, -13.032], [5.782, 2.984, -11.641], [1.935, 2.984, -11.641], [3.861, 4.523, -11.6], [0.014, 4.523, -11.6], [3.862, 9.274, -11.524], [0.015, 9.274, -11.524], [5.785, 7.856, -11.5], [1.938, 7.856, -11.5], [1.934, 1.425, -9.798], [5.779, 1.426, -9.798], [0.009, 0.022, -9.751], [3.856, 0.02, -9.75], [1.932, 6.763, -9.46], [5.779, 6.763, -9.46], [3.855, 5.443, -9.462], [0.009, 5.443, -9.462], [5.776, 2.649, -7.74], [1.929, 2.649, -7.74], [0.007, 9.604, -7.74], [3.854, 9.604, -7.738], [5.776, 8.242, -7.664], [1.929, 8.241, -7.663], [0.007, 3.998, -7.648], [3.853, 3.998, -7.649], [5.773, 6.816, -5.777], [5.774, 1.35, -5.772], [1.928, 6.815, -5.776], [1.927, 1.35, -5.772], [0.004, 0.006, -5.766], [0.003, 5.438, -5.773], [3.85, 0.007, -5.766], [3.85, 5.437, -5.774], [0.0, 9.519, -3.846], [0.0, 4.08, -3.846], [3.846, 9.519, -3.846], [3.846, 4.08, -3.846], [1.923, 2.72, -3.846], [1.923, 8.159, -3.846], [5.77, 2.72, -3.846], [5.77, 8.159, -3.846], [1.923, 1.36, -1.923], [1.923, 6.8, -1.923], [5.77, 1.36, -1.923], [5.77, 6.8, -1.923], [3.846, 5.44, -1.923], [3.846, 0.0, -1.923], [0.0, 5.44, -1.923], [0.0, 0.0, -1.923], [3.846, 4.08, 0.0], [3.846, 9.519, 0.0], [0.0, 4.08, 0.0], [0.0, 9.519, 0.0], [5.77, 8.159, 0.0], [5.77, 2.72, 0.0], [1.923, 8.159, 0.0], [1.923, 2.72, 0.0], [5.77, 6.8, 1.923], [5.77, 1.36, 1.923], [1.923, 6.8, 1.923], [1.923, 1.36, 1.923], [0.0, 0.0, 1.923], [0.0, 5.44, 1.923], [3.846, 0.0, 1.923], [3.846, 5.44, 1.923], [0.0, 9.519, 3.846], [0.0, 4.08, 3.846], [3.846, 9.519, 3.846], [3.846, 4.08, 3.846], [1.923, 2.72, 3.846], [1.923, 8.159, 3.846], [5.77, 2.72, 3.846], [5.77, 8.159, 3.846], [1.919, 1.348, 5.77], [1.92, 6.812, 5.776], [5.766, 1.347, 5.77], [5.767, 6.814, 5.777], [3.843, 5.436, 5.771], [3.841, 0.004, 5.765], [-0.005, 5.436, 5.771], [-0.004, 0.004, 5.765], [-0.007, 3.996, 7.645], [3.84, 3.996, 7.645], [5.762, 8.232, 7.667], [1.916, 8.231, 7.665], [-0.006, 9.595, 7.735], [3.84, 9.595, 7.735], [1.916, 2.647, 7.736], [5.762, 2.647, 7.735], [-0.01, 5.434, 9.465], [3.836, 5.434, 9.465], [1.913, 6.755, 9.467], [5.76, 6.754, 9.467], [-0.011, 0.005, 9.746], [3.838, 0.004, 9.745], [1.914, 1.405, 9.779], [5.76, 1.407, 9.778], [5.759, 7.85, 11.509], [1.912, 7.85, 11.51], [3.836, 9.265, 11.523], [-0.01, 9.265, 11.523], [3.833, 4.491, 11.594], [-0.013, 4.491, 11.594], [5.757, 2.952, 11.624], [1.91, 2.951, 11.624], [7.678, 6.589, 13.033], [3.832, 6.589, 13.033], [7.676, 2.656, 13.345], [3.83, 2.656, 13.345], [-0.014, 10.664, 13.461], [3.833, 10.664, 13.461], [1.909, 8.622, 14.52], [5.756, 8.622, 14.52], [1.909, 4.898, 14.445], [5.756, 4.898, 14.446], [1.908, 1.321, 15.061], [5.755, 1.321, 15.062], [3.835, 6.77, 16.028], [-0.012, 6.77, 16.028], [3.834, 3.282, 16.228], [-0.013, 3.282, 16.228], [-0.012, 10.278, 16.349], [3.835, 10.278, 16.349], [5.757, 5.001, 17.555], [5.758, 1.235, 17.926], [5.757, 8.557, 17.685], [1.91, 5.001, 17.555], [1.912, 1.235, 17.926], [1.91, 8.557, 17.685], [3.834, 6.776, 19.105], [3.835, 3.114, 19.19], [3.835, 10.326, 19.378], [-0.012, 6.776, 19.105], [-0.012, 3.114, 19.19], [-0.012, 10.325, 19.378], [5.757, 4.97, 20.51], [5.76, 1.238, 20.868], [5.76, 8.548, 20.808], [1.911, 4.97, 20.51], [1.914, 1.238, 20.868], [1.914, 8.548, 20.808]]}, "structure_relaxed_in_r2scan": {"lattice_angstrom": [[7.693, 0.0, 0.0], [0.0, 10.879, 0.0], [3.822, 3.518, 38.299]], "species": ["Au", "Au", "Au", "Au", "Au", "Au", "Er", "Er", "Er", "Er", "Er", "Er", "Au", "Au", "Au", "Au", "Au", "Au", "Si", "Si", "Si", "Si", "Si", "Si", "Si", "Si", "Si", "Si", "Si", "Si", "Si", "Si", "Si", "Si", "Si", "Si", "Si", "Si", "Si", "Si", "Si", "Si", "Si", "Si", "Si", "Si", "Si", "Si", "Si", "Si", "Si", "Si", "Si", "Si", "Si", "Si", "Si", "Si", "Si", "Si", "Si", "Si", "Si", "Si", "Si", "Si", "Si", "Si", "Si", "Si", "Si", "Si", "Si", "Si", "Si", "Si", "Si", "Si", "Si", "Si", "Si", "Si", "Si", "Si", "Si", "Si", "Si", "Si", "Si", "Si", "Si", "Si", "Si", "Si", "Si", "Si", "Si", "Si", "Si", "Si", "Si", "Si", "Si", "Si", "Si", "Si", "Si", "Si", "Si", "Si", "Si", "Si", "Si", "Si", "Si", "Si", "Si", "Si", "Si", "Si", "Si", "Si", "Au", "Au", "Au", "Au", "Au", "Au", "Er", "Er", "Er", "Er", "Er", "Er", "Au", "Au", "Au", "Au", "Au", "Au", "Au", "Au", "Au", "Au", "Au", "Au", "Er", "Er", "Er", "Er", "Er", "Er", "Au", "Au", "Au", "Au", "Au", "Au"], "cartesian_positions_angstrom": [[0.012, 10.301, -16.243], [3.859, 10.301, -16.243], [0.012, 3.306, -16.245], [3.859, 3.306, -16.245], [0.012, 6.789, -15.984], [3.859, 6.789, -15.984], [5.781, 1.356, -15.05], [1.934, 1.356, -15.05], [5.782, 4.908, -14.525], [1.936, 4.908, -14.525], [1.936, 8.614, -14.518], [5.782, 8.614, -14.518], [0.011, 10.664, -13.454], [3.858, 10.664, -13.454], [3.857, 2.677, -13.362], [0.01, 2.677, -13.362], [3.859, 6.554, -13.092], [0.013, 6.554, -13.092], [5.779, 2.979, -11.628], [1.933, 2.979, -11.628], [3.856, 4.506, -11.626], [0.01, 4.506, -11.626], [3.856, 9.324, -11.485], [0.01, 9.324, -11.485], [5.779, 7.914, -11.541], [1.932, 7.914, -11.541], [1.93, 1.435, -9.778], [5.778, 1.434, -9.778], [0.008, 0.042, -9.72], [3.854, 0.044, -9.721], [1.931, 6.78, -9.508], [5.778, 6.78, -9.508], [3.854, 5.448, -9.486], [0.008, 5.448, -9.486], [5.775, 2.669, -7.737], [1.929, 2.67, -7.736], [0.005, 9.603, -7.732], [3.852, 9.604, -7.734], [5.774, 8.237, -7.681], [1.928, 8.238, -7.682], [0.006, 4.02, -7.655], [3.852, 4.021, -7.653], [5.773, 6.82, -5.783], [5.772, 1.356, -5.776], [1.925, 6.82, -5.784], [1.927, 1.356, -5.776], [0.003, 0.008, -5.764], [0.003, 5.443, -5.774], [3.85, 0.008, -5.765], [3.849, 5.444, -5.773], [0.0, 9.519, -3.846], [0.0, 4.08, -3.846], [3.846, 9.519, -3.846], [3.846, 4.08, -3.846], [1.923, 2.72, -3.846], [1.923, 8.159, -3.846], [5.77, 2.72, -3.846], [5.77, 8.159, -3.846], [1.923, 1.36, -1.923], [1.923, 6.8, -1.923], [5.77, 1.36, -1.923], [5.77, 6.8, -1.923], [3.846, 5.44, -1.923], [3.846, 0.0, -1.923], [0.0, 5.44, -1.923], [0.0, 0.0, -1.923], [3.846, 4.08, 0.0], [3.846, 9.519, 0.0], [0.0, 4.08, 0.0], [0.0, 9.519, 0.0], [5.77, 8.159, 0.0], [5.77, 2.72, 0.0], [1.923, 8.159, 0.0], [1.923, 2.72, 0.0], [5.77, 6.8, 1.923], [5.77, 1.36, 1.923], [1.923, 6.8, 1.923], [1.923, 1.36, 1.923], [0.0, 0.0, 1.923], [0.0, 5.44, 1.923], [3.846, 0.0, 1.923], [3.846, 5.44, 1.923], [0.0, 9.519, 3.846], [0.0, 4.08, 3.846], [3.846, 9.519, 3.846], [3.846, 4.08, 3.846], [1.923, 2.72, 3.846], [1.923, 8.159, 3.846], [5.77, 2.72, 3.846], [5.77, 8.159, 3.846], [1.921, 1.357, 5.776], [1.92, 6.82, 5.786], [5.767, 1.357, 5.777], [5.767, 6.819, 5.785], [3.843, 5.444, 5.776], [3.844, 0.007, 5.766], [-0.002, 5.444, 5.776], [-0.003, 0.007, 5.766], [-0.005, 4.029, 7.664], [3.842, 4.03, 7.664], [5.764, 8.23, 7.69], [1.918, 8.231, 7.691], [-0.006, 9.597, 7.731], [3.842, 9.597, 7.731], [1.918, 2.678, 7.733], [5.765, 2.678, 7.734], [-0.007, 5.453, 9.506], [3.84, 5.453, 9.506], [1.917, 6.79, 9.536], [5.763, 6.79, 9.535], [-0.006, 0.045, 9.71], [3.84, 0.045, 9.71], [1.917, 1.435, 9.764], [5.763, 1.433, 9.765], [5.764, 7.937, 11.572], [1.918, 7.937, 11.572], [3.842, 9.345, 11.482], [-0.005, 9.345, 11.482], [3.836, 4.486, 11.641], [-0.01, 4.486, 11.641], [5.759, 2.957, 11.626], [1.913, 2.958, 11.626], [7.676, 6.547, 13.119], [3.83, 6.547, 13.119], [7.68, 2.603, 13.342], [3.833, 2.603, 13.342], [-0.012, 10.559, 13.531], [3.835, 10.559, 13.531], [1.911, 8.546, 14.632], [5.757, 8.546, 14.632], [1.91, 4.855, 14.481], [5.756, 4.854, 14.481], [1.91, 1.293, 15.061], [5.757, 1.293, 15.061], [3.834, 6.723, 16.037], [-0.012, 6.723, 16.037], [3.833, 3.26, 16.194], [-0.013, 3.26, 16.194], [-0.013, 10.248, 16.331], [3.833, 10.248, 16.331], [5.757, 4.976, 17.542], [5.757, 1.206, 17.897], [5.756, 8.546, 17.701], [1.911, 4.976, 17.542], [1.911, 1.206, 17.897], [1.91, 8.546, 17.701], [3.834, 6.754, 19.069], [3.834, 3.089, 19.131], [3.834, 10.306, 19.308], [-0.013, 6.754, 19.068], [-0.013, 3.089, 19.131], [-0.013, 10.306, 19.308], [5.756, 4.95, 20.42], [5.758, 1.23, 20.762], [5.758, 8.53, 20.703], [1.91, 4.95, 20.42], [1.911, 1.23, 20.762], [1.911, 8.53, 20.703]]}}, {"contact_face": "(112)", "contact_strains_percent": [5.2, -1.6], "area_angstrom2": 83.7, "formula": "Au29Er17Si103", "electron_barrier_eV": 0.43, "hole_barrier_eV": 0.69, "interface_energy_J_per_m2": 0.9, "rough_electron_barriers_at_the_semiconductors_upper_and_lower_faces_from_the_field_in_its_middle_eV": [0.37, 0.49], "k_mesh": [6, 2, 1], "largest_force_eV_per_angstrom": 0.062, "relaxation_settled": true, "thickest_mixed_layer_angstrom": 0.0, "contact_atoms": 46, "contact_atoms_over_3.6_angstrom_from_the_semiconductors": 24, "structure_from_the_learned_potential": {"lattice_angstrom": [[0.0, 5.44, 0.0], [-15.386, 0.0, 0.0], [-5.749, -1.627, 36.145]], "species": ["Au", "Au", "Au", "Er", "Er", "Er", "Au", "Au", "Er", "Au", "Au", "Au", "Er", "Si", "Si", "Si", "Si", "Si", "Si", "Si", "Si", "Si", "Si", "Si", "Si", "Si", "Si", "Si", "Si", "Si", "Si", "Si", "Si", "Si", "Si", "Si", "Si", "Si", "Si", "Si", "Si", "Si", "Si", "Si", "Si", "Si", "Si", "Si", "Si", "Si", "Si", "Si", "Si", "Si", "Si", "Si", "Si", "Si", "Si", "Si", "Si", "Si", "Si", "Si", "Si", "Si", "Si", "Si", "Si", "Si", "Si", "Si", "Si", "Si", "Si", "Si", "Si", "Si", "Si", "Si", "Si", "Si", "Si", "Si", "Si", "Si", "Si", "Si", "Si", "Si", "Si", "Si", "Si", "Si", "Si", "Si", "Si", "Si", "Si", "Si", "Si", "Si", "Si", "Si", "Si", "Si", "Si", "Si", "Si", "Si", "Si", "Si", "Si", "Si", "Si", "Si", "Er", "Er", "Er", "Au", "Au", "Au", "Au", "Au", "Au", "Er", "Er", "Er", "Au", "Au", "Au", "Au", "Au", "Au", "Er", "Er", "Er", "Au", "Au", "Au", "Au", "Au", "Au", "Er", "Er", "Er", "Au", "Au", "Au"], "cartesian_positions_angstrom": [[-0.005, 4.79, -15.667], [-5.114, 4.956, -15.574], [-10.381, 4.88, -15.507], [-7.813, 3.461, -14.654], [-2.419, 3.668, -14.471], [-12.97, 3.628, -14.437], [-10.383, 2.305, -14.094], [-5.123, 2.659, -13.961], [-15.282, 0.984, -13.25], [-2.848, 0.892, -13.141], [-8.595, 0.491, -13.127], [-12.367, 0.658, -12.991], [-5.756, 0.187, -12.725], [-15.324, 3.938, -11.734], [-11.567, 4.173, -11.6], [-9.68, 2.644, -11.65], [-1.926, 2.611, -11.524], [-3.596, 4.253, -11.53], [-13.329, 2.597, -11.53], [-5.737, 2.937, -11.537], [-7.884, 4.13, -11.481], [-15.359, 5.337, -9.726], [-5.762, 1.433, -9.656], [-13.452, 1.295, -9.598], [-9.665, 1.4, -9.631], [-11.53, 5.403, -9.589], [-1.86, 1.341, -9.569], [-7.726, 0.079, -9.606], [-3.81, 0.067, -9.573], [-15.364, 4.076, -7.72], [-13.466, 2.693, -7.694], [-3.838, 4.085, -7.695], [-7.692, 4.116, -7.7], [-1.896, 2.731, -7.681], [-5.774, 2.753, -7.697], [-9.614, 2.74, -7.696], [-11.544, 4.061, -7.672], [-13.462, 1.355, -5.762], [-9.611, 1.364, -5.776], [-5.767, 1.364, -5.78], [-1.916, 1.361, -5.767], [-11.539, 0.002, -5.764], [-7.69, 0.009, -5.762], [-3.843, 0.004, -5.768], [0.005, -0.001, -5.782], [-11.539, 4.08, -3.846], [-7.693, 4.08, -3.846], [-3.846, 4.08, -3.846], [0.0, 4.08, -3.846], [-9.616, 2.72, -3.846], [-5.77, 2.72, -3.846], [-1.923, 2.72, -3.846], [-13.462, 2.72, -3.846], [-9.616, 1.36, -1.923], [-5.77, 1.36, -1.923], [-1.923, 1.36, -1.923], [-13.462, 1.36, -1.923], [-7.693, 0.0, -1.923], [-3.846, 0.0, -1.923], [0.0, 0.0, -1.923], [-11.539, 0.0, -1.923], [-7.693, 4.08, 0.0], [-3.846, 4.08, 0.0], [0.0, 4.08, 0.0], [-11.539, 4.08, 0.0], [-5.77, 2.72, 0.0], [-1.923, 2.72, 0.0], [-13.462, 2.72, 0.0], [-9.616, 2.72, 0.0], [-5.77, 1.36, 1.923], [-1.923, 1.36, 1.923], [-13.462, 1.36, 1.923], [-9.616, 1.36, 1.923], [-3.846, 0.0, 1.923], [0.0, 0.0, 1.923], [-11.539, 0.0, 1.923], [-7.693, 0.0, 1.923], [-3.846, 4.08, 3.846], [0.0, 4.08, 3.846], [-11.539, 4.08, 3.846], [-7.693, 4.08, 3.846], [-1.923, 2.72, 3.846], [-13.462, 2.72, 3.846], [-9.616, 2.72, 3.846], [-5.77, 2.72, 3.846], [-1.937, 1.363, 5.779], [-13.466, 1.317, 5.718], [-9.608, 1.361, 5.778], [-5.773, 1.376, 5.781], [-0.024, -0.003, 5.753], [-11.524, -0.003, 5.753], [-7.701, -0.0, 5.797], [-3.846, 0.001, 5.797], [-13.472, 2.718, 7.573], [-5.777, 2.818, 7.662], [-11.546, 4.022, 7.624], [-0.009, 4.027, 7.628], [-1.918, 2.676, 7.748], [-9.637, 2.673, 7.747], [-3.796, 4.099, 7.757], [-7.757, 4.098, 7.758], [-5.778, 1.364, 9.457], [-13.464, 1.427, 9.476], [-11.679, 5.383, 9.504], [-15.26, 5.393, 9.506], [-7.717, 0.049, 9.701], [-3.84, 0.046, 9.703], [-9.789, 1.333, 9.717], [-1.768, 1.339, 9.718], [-5.781, 2.481, 11.473], [-12.192, 4.29, 11.535], [-14.749, 4.288, 11.528], [-10.753, 2.467, 11.656], [-0.828, 2.486, 11.662], [-7.144, 4.369, 11.73], [-4.418, 4.367, 11.734], [-13.485, 1.648, 12.323], [-3.218, 1.681, 12.587], [-8.352, 1.687, 12.586], [-10.965, 0.415, 13.248], [-0.611, 0.411, 13.242], [-5.786, 0.528, 13.228], [-8.415, 4.48, 13.975], [-3.162, 4.475, 13.985], [-13.486, 4.455, 13.989], [-10.913, 3.178, 14.663], [-0.664, 3.169, 14.684], [-5.791, 3.252, 14.668], [-13.476, 1.797, 15.441], [-3.233, 1.917, 15.597], [-8.346, 1.934, 15.602], [-10.908, 0.486, 16.207], [-5.792, 0.507, 16.148], [-0.673, 0.465, 16.187], [-8.358, 4.64, 17.025], [-3.233, 4.622, 17.026], [-13.474, 4.567, 16.974], [-10.904, 3.241, 17.67], [-5.796, 3.211, 17.595], [-0.67, 3.232, 17.692], [-8.338, 1.975, 18.611], [-3.239, 1.956, 18.605], [-13.492, 1.86, 18.466], [-5.783, 0.506, 19.154], [-0.696, 0.524, 19.177], [-10.894, 0.578, 19.239], [-8.282, 4.747, 20.111], [-3.294, 4.753, 20.193], [-13.477, 4.593, 20.041]]}, "structure_relaxed_in_r2scan": {"lattice_angstrom": [[0.0, 5.44, 0.0], [-15.386, 0.0, 0.0], [-5.726, -1.59, 36.008]], "species": ["Au", "Au", "Au", "Er", "Er", "Er", "Au", "Au", "Er", "Au", "Au", "Au", "Er", "Si", "Si", "Si", "Si", "Si", "Si", "Si", "Si", "Si", "Si", "Si", "Si", "Si", "Si", "Si", "Si", "Si", "Si", "Si", "Si", "Si", "Si", "Si", "Si", "Si", "Si", "Si", "Si", "Si", "Si", "Si", "Si", "Si", "Si", "Si", "Si", "Si", "Si", "Si", "Si", "Si", "Si", "Si", "Si", "Si", "Si", "Si", "Si", "Si", "Si", "Si", "Si", "Si", "Si", "Si", "Si", "Si", "Si", "Si", "Si", "Si", "Si", "Si", "Si", "Si", "Si", "Si", "Si", "Si", "Si", "Si", "Si", "Si", "Si", "Si", "Si", "Si", "Si", "Si", "Si", "Si", "Si", "Si", "Si", "Si", "Si", "Si", "Si", "Si", "Si", "Si", "Si", "Si", "Si", "Si", "Si", "Si", "Si", "Si", "Si", "Si", "Si", "Si", "Er", "Er", "Er", "Au", "Au", "Au", "Au", "Au", "Au", "Er", "Er", "Er", "Au", "Au", "Au", "Au", "Au", "Au", "Er", "Er", "Er", "Au", "Au", "Au", "Au", "Au", "Au", "Er", "Er", "Er", "Au", "Au", "Au"], "cartesian_positions_angstrom": [[-0.032, 4.755, -15.551], [-5.145, 4.918, -15.583], [-10.406, 4.827, -15.502], [-7.834, 3.498, -14.68], [-2.486, 3.648, -14.496], [-12.946, 3.603, -14.454], [-10.349, 2.271, -14.112], [-5.161, 2.596, -14.001], [-15.286, 0.999, -13.21], [-2.846, 0.878, -13.147], [-8.526, 0.487, -13.183], [-12.397, 0.663, -13.016], [-5.714, 0.131, -12.772], [-15.324, 3.938, -11.752], [-11.597, 4.188, -11.602], [-9.685, 2.683, -11.678], [-1.929, 2.595, -11.543], [-3.597, 4.236, -11.519], [-13.335, 2.585, -11.538], [-5.744, 2.924, -11.583], [-7.872, 4.162, -11.502], [-15.36, 5.317, -9.714], [-5.763, 1.448, -9.68], [-13.463, 1.294, -9.591], [-9.668, 1.419, -9.659], [-11.532, 5.411, -9.595], [-1.854, 1.336, -9.576], [-7.727, 0.09, -9.614], [-3.812, 0.068, -9.577], [-15.366, 4.073, -7.706], [-13.468, 2.692, -7.689], [-3.838, 4.088, -7.695], [-7.693, 4.124, -7.706], [-1.895, 2.726, -7.682], [-5.774, 2.755, -7.708], [-9.614, 2.74, -7.712], [-11.544, 4.067, -7.678], [-13.461, 1.357, -5.759], [-9.612, 1.369, -5.783], [-5.769, 1.369, -5.786], [-1.919, 1.361, -5.766], [-11.538, 0.001, -5.768], [-7.69, 0.009, -5.764], [-3.844, 0.004, -5.768], [0.006, 0.001, -5.779], [-11.539, 4.08, -3.846], [-7.693, 4.08, -3.846], [-3.846, 4.08, -3.846], [0.0, 4.08, -3.846], [-9.616, 2.72, -3.846], [-5.77, 2.72, -3.846], [-1.923, 2.72, -3.846], [-13.462, 2.72, -3.846], [-9.616, 1.36, -1.923], [-5.77, 1.36, -1.923], [-1.923, 1.36, -1.923], [-13.462, 1.36, -1.923], [-7.693, 0.0, -1.923], [-3.846, 0.0, -1.923], [0.0, 0.0, -1.923], [-11.539, 0.0, -1.923], [-7.693, 4.08, 0.0], [-3.846, 4.08, 0.0], [0.0, 4.08, 0.0], [-11.539, 4.08, 0.0], [-5.77, 2.72, 0.0], [-1.923, 2.72, 0.0], [-13.462, 2.72, 0.0], [-9.616, 2.72, 0.0], [-5.77, 1.36, 1.923], [-1.923, 1.36, 1.923], [-13.462, 1.36, 1.923], [-9.616, 1.36, 1.923], [-3.846, 0.0, 1.923], [0.0, 0.0, 1.923], [-11.539, 0.0, 1.923], [-7.693, 0.0, 1.923], [-3.846, 4.08, 3.846], [0.0, 4.08, 3.846], [-11.539, 4.08, 3.846], [-7.693, 4.08, 3.846], [-1.923, 2.72, 3.846], [-13.462, 2.72, 3.846], [-9.616, 2.72, 3.846], [-5.77, 2.72, 3.846], [-1.936, 1.361, 5.787], [-13.465, 1.316, 5.735], [-9.608, 1.361, 5.786], [-5.772, 1.376, 5.789], [-0.022, -0.013, 5.761], [-11.522, -0.013, 5.76], [-7.702, -0.001, 5.8], [-3.843, -0.0, 5.801], [-13.467, 2.679, 7.612], [-5.774, 2.815, 7.68], [-11.55, 4.01, 7.633], [0.002, 4.01, 7.633], [-1.916, 2.67, 7.755], [-9.633, 2.669, 7.754], [-3.796, 4.103, 7.768], [-7.753, 4.102, 7.766], [-5.776, 1.377, 9.498], [-13.468, 1.425, 9.556], [-11.686, 5.369, 9.504], [-15.253, 5.371, 9.504], [-7.719, 0.044, 9.724], [-3.834, 0.042, 9.728], [-9.808, 1.33, 9.725], [-1.746, 1.33, 9.726], [-5.781, 2.526, 11.511], [-12.211, 4.313, 11.561], [-14.737, 4.308, 11.556], [-10.742, 2.49, 11.664], [-0.823, 2.486, 11.666], [-7.178, 4.384, 11.775], [-4.386, 4.385, 11.782], [-13.479, 1.729, 12.388], [-3.212, 1.694, 12.6], [-8.355, 1.695, 12.6], [-10.972, 0.439, 13.236], [-0.601, 0.428, 13.223], [-5.785, 0.566, 13.264], [-8.407, 4.484, 13.984], [-3.163, 4.483, 13.994], [-13.486, 4.484, 14.001], [-10.913, 3.188, 14.639], [-0.664, 3.174, 14.661], [-5.788, 3.241, 14.73], [-13.476, 1.834, 15.434], [-3.242, 1.941, 15.573], [-8.34, 1.955, 15.577], [-10.901, 0.467, 16.135], [-5.787, 0.466, 16.136], [-0.682, 0.448, 16.114], [-8.359, 4.646, 16.994], [-3.225, 4.63, 17.002], [-13.475, 4.591, 16.937], [-10.904, 3.269, 17.573], [-5.787, 3.226, 17.586], [-0.666, 3.26, 17.608], [-8.346, 1.968, 18.53], [-3.237, 1.932, 18.525], [-13.49, 1.873, 18.391], [-5.787, 0.538, 19.104], [-0.685, 0.542, 19.058], [-10.908, 0.595, 19.097], [-8.309, 4.802, 20.039], [-3.297, 4.791, 20.122], [-13.471, 4.653, 19.953]]}}], "notes_on_the_results": {"notes": ["at electron barriers under 0.11 eV the Fermi level is inside r²SCAN's own conduction band, whose electrons may hold the barrier up", "at hole barriers under 0.25 eV the Fermi level is inside r²SCAN's own valence band, whose holes may hold the barrier up", "the search could add or remove atoms at the chemical potentials given, as if from a reservoir, and the interface energy includes what that gained; had the two crystals been their only source, with pure elements left over, the same cells would give 1.21 J/m², or less if those elements reacted in turn"]}, "run_times": ["structure search with the learned potential PET-MAD, 5 runs (149 to 158 atoms): 634 to 990 s each on 16 vCPUs (AMD EPYC).", "r²SCAN relaxation in our DFT code, 4 runs (149 to 158 atoms): 194 to 477 s each on 16 vCPUs (AMD EPYC, Intel Xeon).", "r²SCAN single point in our DFT code (152 atoms): 659 s on 16 vCPUs (AMD EPYC).", "r²SCAN single point in our DFT code, 3 runs (149 to 158 atoms): 120 to 240 s each on 16 vCPUs (AMD EPYC, Intel Xeon)."]}